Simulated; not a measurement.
{"formula": "Y2Se", "space_group": "P-3m1", "property": "altermagnetism and spin splitting", "method": {"name": "r²SCAN+rVV10", "program": "dft", "known_error": "Its classing of a given order agreed with a second analysis for all 137 antiferromagnets in our tests, so it is as sure as the calculated order and structure."}, "notes": ["These values belong to the calculated collinear order, which may well not be the real one, and another order would have others.", "The remaining notes are on the crystal's structure and ground state.", "r²SCAN+rVV10 can give a metal moments that are too large, or that the real one lacks, and can choose the wrong order."], "values": {"is_altermagnet": false, "largest_spin_moment_within_a_sphere_μB": 0.24}, "structure": {"cell": {"a": 3.847, "c": 6.484}, "sites": [["Y", "2d", "1/3", "2/3", 0.2816], ["Se", "1a", 0, 0, 0]], "relaxed_in": "r²SCAN+rVV10", "starting_structure": "a calculated one from the Alexandria database"}, "ground_state": {"method": "r²SCAN+rVV10", "program": "dft", "energy_above_hull_meV_per_atom": 0, "magnetic_order": "antiferromagnetic"}, "notes_on_the_results": {"notes": ["In the calculated order, spins are parallel out to 3.85 Å, and opposed in all of the Y–Y pairs at 4.27 Å and in none at 5.27 Å. The real crystal's pattern can be another.", "It isn't an altermagnet, since a translation takes one spin's atoms to the other's, which makes the two spins' bands the same at every k-point. None of the orders that were searched is one."]}}